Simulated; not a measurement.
{"material": "amorphous Si₀.₇Hf₀.₃O₁.₇₁N₀.₁₉ on Si", "family": "amorphous insulators on silicon, germanium and other cubic channels", "design": {"channel": "Si", "host": "Si", "guest": "Hf", "share": 0.3, "nitrogen": 0.1}, "what": "one periodic stack of amorphous Si₀.₇Hf₀.₃O₁.₇₁N₀.₁₉ and Si(001), with two interfaces", "formula": "Hf13N10O87Si118", "method": "A stack is periodic, with two abrupt interfaces on Si(001), and has no native oxide, interlayer, hydrogen or fixed charge. The insulator has just enough extra anions to take the electrons of the faces' cut bonds. The insulator was melted and quenched between the faces by the learned potential PET-MAD, with every mass set to 25 u, under restraints that keep the channel whole, its back bonds free of anions, the anions apart and the film unpolarised. Then r²SCAN relaxed it for up to about eight steps at one k-point, with the channel's inner planes held, and lined up the two sides by the potentials at their atoms. The insulator's edges are medians over 6 cells of the glass alone, which PET-MAD quenched and r²SCAN relaxed. They are from PBE0 with 1/ε∞ of exact exchange, in one snapshot of PET-MAD's zero-point and 300 K vibrations. The channel's edges are HSE06's at r²SCAN's lattice, with the valence edge raised as spin–orbit coupling raises r²SCAN's. The code is our DFT code, but for the channel's lattice and spin–orbit shift and the glass's ε∞, which are VASP's.", "check_against_measurements": {"summary": "This method failed its check, against internal photoemission from one group on 12 channels and photoemission from seven groups on silicon. Between channels, a change in the insulator's conduction edge over the channel's valence edge was 0.68 eV off (root mean square), where 0.5 was allowed and predicting no change gives 0.70. A change of insulator was 0.69 eV off for electrons, against 0.64, and 0.87 for holes, against 0.92. Without silica, both were about twice as far off as predicting no change. Against internal photoemission, the conduction edges of insulators other than silica lay 0.5 eV too low on silicon, on average, and 0.5 eV too high on germanium. Barriers for holes were 0.7 eV too high on average, and Al₂O₃'s and HfO₂'s on silicon 0.9 to 2.3 eV too high. Nine of the alloy channels weren't compared, SiGe among them. The channel's gap, which the barrier for electrons subtracts, is unchecked, as are the density, the permittivity and the bonds.", "properties": {}}, "caveats": ["The potential feels no long-range field, and it sets where the ions near the interface end up, and so the interface's dipole. Melting eight pairs again in r²SCAN moved their mean barriers by up to 0.7 eV, and the standard errors leave that out.", "A stack has a gap if r²SCAN gives it over 0.3 eV at its one k-point. The others are averaged in, and the mean is unsound if they are the majority.", "By our own rule, a cell is partly crystallised if its cations' strongest Bragg peak is over half a perfect crystal's. Glassy ones have 0.15 to 0.4 of it, and some lie between.", "The hybrid's gaps of these glasses can miss those of real films by about 2 eV either way. Silica's is 9.9 eV against a measured 8.9 (Afanas'ev and Stesmans, 2000)."], "against_photoemission": "This very pair wasn't compared. In the check's Si₀.₆Hf₀.₄O₂ on Si, the insulator's conduction edge over the channel's valence edge is 0.28 eV above one group's measured value, and the barrier for holes is 1.22 eV above one group's measured value. Nitrogen moves the valence edge, and this design may miss by another amount.", "this_stack": {"electron_barrier_ev": 1.61, "hole_barrier_ev": 4.863, "r2scan_gap_at_one_k_point_ev": 1.117}, "mean_of_all_stacks": {"electron_barrier_ev": 2.435, "hole_barrier_ev": 4.039, "percent_with_a_gap": 90.0}, "partly_crystallised": false, "strongest_bragg_peak_of_the_cations": 0.176, "mean_atom_of_the_channel_faces": {"bonds_to_insulator_anions": 2.0, "bonds_to_insulator_cations": 0.125, "bonds_along_the_face": 0.0, "share_with_under_four_bonds": 0.0}, "largest_force_left_ev_angstrom": 0.07, "quench_ps": 13.8, "structure_from_learned_potential": {"lattice_angstrom": [[10.88, 0.0, 0.0], [0.0, 10.88, 0.0], [0.0, 0.0, 32.31]], "sites_fractional": [["Si", 0.0226, 0.0274, 0.419], ["Si", 0.225, 0.2371, 0.4216], ["Si", 0.956, 0.4532, 0.4181], ["Si", 0.2308, 0.7321, 0.4348], ["Si", 0.5456, 0.0374, 0.422], ["Si", 0.7443, 0.2449, 0.4095], ["Si", 0.5155, 0.5284, 0.4195], ["Si", 0.717, 0.7502, 0.418], ["Si", 0.1165, 0.3703, 0.3776], ["Si", 0.3794, 0.1295, 0.3835], ["Si", 0.1332, 0.8731, 0.3848], ["Si", 0.3549, 0.621, 0.3823], ["Si", 0.6199, 0.3854, 0.3757], ["Si", 0.8784, 0.1196, 0.3737], ["Si", 0.6192, 0.8862, 0.3742], ["Si", 0.8679, 0.6253, 0.3826], ["Si", 0.9992, 0.2487, 0.3341], ["Si", 0.2558, 0.9988, 0.3399], ["Si", 0.0017, 0.7505, 0.3407], ["Si", 0.2447, 0.4966, 0.337], ["Si", 0.4956, 0.2519, 0.3371], ["Si", 0.7514, 0.9981, 0.3336], ["Si", 0.4886, 0.7478, 0.3381], ["Si", 0.7519, 0.5049, 0.3358], ["Si", 0.125, 0.125, 0.2946], ["Si", 0.375, 0.375, 0.2946], ["Si", 0.125, 0.625, 0.2946], ["Si", 0.375, 0.875, 0.2946], ["Si", 0.625, 0.125, 0.2946], ["Si", 0.875, 0.375, 0.2946], ["Si", 0.625, 0.625, 0.2946], ["Si", 0.875, 0.875, 0.2946], ["Si", 0.0, 0.0, 0.2525], ["Si", 0.25, 0.25, 0.2525], ["Si", 0.0, 0.5, 0.2525], ["Si", 0.25, 0.75, 0.2525], ["Si", 0.5, 0.0, 0.2525], ["Si", 0.75, 0.25, 0.2525], ["Si", 0.5, 0.5, 0.2525], ["Si", 0.75, 0.75, 0.2525], ["Si", 0.125, 0.375, 0.2105], ["Si", 0.375, 0.125, 0.2105], ["Si", 0.125, 0.875, 0.2105], ["Si", 0.375, 0.625, 0.2105], ["Si", 0.625, 0.375, 0.2105], ["Si", 0.875, 0.125, 0.2105], ["Si", 0.625, 0.875, 0.2105], ["Si", 0.875, 0.625, 0.2105], ["Si", 0.0, 0.25, 0.1684], ["Si", 0.25, 0.0, 0.1684], ["Si", 0.0, 0.75, 0.1684], ["Si", 0.25, 0.5, 0.1684], ["Si", 0.5, 0.25, 0.1684], ["Si", 0.75, 0.0, 0.1684], ["Si", 0.5, 0.75, 0.1684], ["Si", 0.75, 0.5, 0.1684], ["Si", 0.125, 0.125, 0.1263], ["Si", 0.375, 0.375, 0.1263], ["Si", 0.125, 0.625, 0.1263], ["Si", 0.375, 0.875, 0.1263], ["Si", 0.625, 0.125, 0.1263], ["Si", 0.875, 0.375, 0.1263], ["Si", 0.625, 0.625, 0.1263], ["Si", 0.875, 0.875, 0.1263], ["Si", 0.9993, 0.0028, 0.0854], ["Si", 0.2573, 0.2463, 0.0847], ["Si", 0.9926, 0.5071, 0.0826], ["Si", 0.2487, 0.7496, 0.0814], ["Si", 0.4985, 0.9979, 0.0858], ["Si", 0.7502, 0.2573, 0.0828], ["Si", 0.5048, 0.4958, 0.0816], ["Si", 0.7496, 0.7492, 0.0836], ["Si", 0.1253, 0.3731, 0.0471], ["Si", 0.3872, 0.123, 0.0418], ["Si", 0.1118, 0.877, 0.0413], ["Si", 0.3853, 0.6255, 0.0389], ["Si", 0.6293, 0.3735, 0.0354], ["Si", 0.8809, 0.1326, 0.0435], ["Si", 0.6214, 0.8762, 0.0437], ["Si", 0.8737, 0.6403, 0.0364], ["Si", 0.0339, 0.2287, 0.0017], ["Si", 0.2329, 0.0171, 0.0049], ["Si", 0.9453, 0.8197, 0.9933], ["Si", 0.2378, 0.5055, 0.0051], ["Si", 0.5387, 0.208, 0.9947], ["Si", 0.7486, 0.0072, 0.0064], ["Si", 0.5218, 0.7435, 0.9952], ["Si", 0.7272, 0.5349, 0.9947], ["Si", 0.9269, 0.0116, 0.6431], ["Si", 0.296, 0.0188, 0.7839], ["O", 0.5629, 0.8296, 0.8687], ["O", 0.4345, 0.441, 0.8699], ["Si", 0.2289, 0.7458, 0.871], ["Si", 0.024, 0.6095, 0.497], ["O", 0.8295, 0.445, 0.6887], ["O", 0.1044, 0.3217, 0.753], ["O", 0.5149, 0.5188, 0.7109], ["Si", 0.4952, 0.3726, 0.7143], ["O", 0.4234, 0.0257, 0.8107], ["O", 0.4262, 0.4189, 0.6044], ["O", 0.3689, 0.1668, 0.5916], ["O", 0.1779, 0.7374, 0.6702], ["O", 0.1836, 0.0017, 0.816], ["O", 0.2246, 0.3254, 0.5474], ["Si", 0.987, 0.2584, 0.7772], ["Si", 0.2288, 0.2106, 0.5813], ["O", 0.0781, 0.6945, 0.7644], ["O", 0.8075, 0.9238, 0.6475], ["O", 0.2275, 0.5708, 0.6017], ["N", 0.924, 0.0996, 0.5993], ["O", 0.2849, 0.1472, 0.9031], ["Si", 0.0005, 0.3791, 0.8568], ["Si", 0.773, 0.3701, 0.7243], ["O", 0.5155, 0.9602, 0.4634], ["Hf", 0.0066, 0.6759, 0.8165], ["Si", 0.1024, 0.6592, 0.948], ["O", 0.0957, 0.7908, 0.8546], ["O", 0.0647, 0.5675, 0.543], ["O", 0.6498, 0.1058, 0.9852], ["O", 0.049, 0.9273, 0.6239], ["O", 0.6513, 0.3697, 0.8998], ["Si", 0.4986, 0.1763, 0.5677], ["Si", 0.7768, 0.8019, 0.6209], ["O", 0.6188, 0.6348, 0.9835], ["O", 0.4937, 0.0142, 0.9033], ["O", 0.8976, 0.3717, 0.5941], ["N", 0.8412, 0.319, 0.7678], ["O", 0.5021, 0.2067, 0.8676], ["N", 0.8309, 0.7336, 0.8073], ["Si", 0.9674, 0.0058, 0.731], ["Si", 0.2521, 0.2973, 0.7631], ["O", 0.4806, 0.249, 0.525], ["Si", 0.7535, 0.4775, 0.9003], ["O", 0.0791, 0.9187, 0.7232], ["O", 0.5037, 0.3058, 0.6695], ["O", 0.3312, 0.6501, 0.743], ["O", 0.3488, 0.7599, 0.464], ["Hf", 0.5155, 0.7903, 0.4866], ["O", 0.7333, 0.832, 0.4607], ["O", 0.2091, 0.6609, 0.9124], ["Hf", 0.2647, 0.4704, 0.8541], ["Si", 0.0904, 0.4078, 0.9399], ["O", 0.1597, 0.0845, 0.5657], ["O", 0.7872, 0.0623, 0.5259], ["Si", 0.5309, 0.7407, 0.6473], ["O", 0.6799, 0.7092, 0.6436], ["O", 0.3599, 0.3493, 0.7331], ["O", 0.6674, 0.8989, 0.8042], ["O", 0.0218, 0.5389, 0.9358], ["Si", 0.5483, 0.3651, 0.6262], ["O", 0.123, 0.1311, 0.4339], ["O", 0.7049, 0.5884, 0.871], ["O", 0.9385, 0.0787, 0.6873], ["N", 0.6306, 0.3223, 0.7385], ["O", 0.0173, 0.7774, 0.9497], ["Si", 0.816, 0.8864, 0.7952], ["Si", 0.4747, 0.6471, 0.7341], ["O", 0.073, 0.0472, 0.9022], ["O", 0.3822, 0.5447, 0.5401], ["O", 0.1508, 0.2775, 0.6171], ["O", 0.1209, 0.371, 0.8906], ["Si", 0.7612, 0.6071, 0.5237], ["N", 0.9908, 0.4799, 0.4701], ["O", 0.9021, 0.28, 0.5186], ["Hf", 0.8272, 0.5197, 0.6258], ["N", 0.465, 0.2407, 0.9518], ["O", 0.8753, 0.4145, 0.8792], ["O", 0.7136, 0.8515, 0.5772], ["O", 0.2264, 0.4281, 0.9594], ["O", 0.4794, 0.8002, 0.9493], ["O", 0.2774, 0.6435, 0.838], ["O", 0.4817, 0.8421, 0.5437], ["Hf", 0.8111, 0.2042, 0.5645], ["O", 0.6766, 0.1457, 0.8061], ["O", 0.1615, 0.6337, 0.9927], ["O", 0.4499, 0.6525, 0.6175], ["Si", 0.5505, 0.3511, 0.8646], ["Si", 0.5672, 0.9026, 0.578], ["Hf", 0.2022, 0.7781, 0.73], ["Si", 0.8719, 0.3852, 0.4853], ["O", 0.5702, 0.0477, 0.5678], ["O", 0.9973, 0.31, 0.9594], ["O", 0.0527, 0.5002, 0.8323], ["O", 0.5973, 0.6573, 0.4312], ["O", 0.8888, 0.9675, 0.8294], ["O", 0.2735, 0.3638, 0.8074], ["N", 0.1407, 0.1306, 0.9808], ["Si", 0.4625, 0.8642, 0.9052], ["Si", 0.3732, 0.5533, 0.5898], ["O", 0.9012, 0.72, 0.6218], ["O", 0.7606, 0.4709, 0.5025], ["O", 0.6388, 0.677, 0.5129], ["O", 0.9921, 0.1124, 0.7657], ["O", 0.4995, 0.746, 0.6958], ["O", 0.3295, 0.8477, 0.883], ["Si", 0.4325, 0.1573, 0.9124], ["O", 0.8887, 0.687, 0.505], ["O", 0.78, 0.5887, 0.5719], ["O", 0.6495, 0.1456, 0.4329], ["O", 0.2734, 0.31, 0.4616], ["Hf", 0.5729, 0.0258, 0.8384], ["Hf", 0.0835, 0.4247, 0.5868], ["Si", 0.1856, 0.0749, 0.933], ["O", 0.6193, 0.372, 0.8199], ["O", 0.6058, 0.2564, 0.5941], ["Hf", 0.0373, 0.0598, 0.8432], ["O", 0.6572, 0.4574, 0.6315], ["O", 0.4743, 0.4692, 0.4629], ["O", 0.2757, 0.1519, 0.7625], ["O", 0.2673, 0.9655, 0.9563], ["Hf", 0.6516, 0.7075, 0.8268], ["O", 0.8479, 0.9315, 0.7486], ["O", 0.5581, 0.663, 0.7762], ["Hf", 0.093, 0.6993, 0.6221], ["Si", 0.688, 0.2808, 0.7874], ["O", 0.3121, 0.9089, 0.7522], ["O", 0.9563, 0.9706, 0.4596], ["Hf", 0.3741, 0.3862, 0.506], ["O", 0.5213, 0.8762, 0.6252], ["Hf", 0.8554, 0.9104, 0.5037], ["O", 0.0225, 0.5328, 0.6334], ["N", 0.8475, 0.3381, 0.4357], ["N", 0.0044, 0.2487, 0.8297], ["Si", 0.0394, 0.0069, 0.5785], ["N", 0.836, 0.9146, 0.9782], ["O", 0.9979, 0.9064, 0.545], ["O", 0.7799, 0.504, 0.9483], ["O", 0.1183, 0.6867, 0.4669]]}, "structure_after_r2scan": {"lattice_angstrom": [[10.88, 0.0, 0.0], [0.0, 10.88, 0.0], [0.0, 0.0, 32.31]], "sites_fractional": [["Si", 0.0232, 0.0265, 0.419], ["Si", 0.2239, 0.2338, 0.4215], ["Si", 0.9583, 0.4511, 0.419], ["Si", 0.2349, 0.7309, 0.4347], ["Si", 0.5471, 0.0362, 0.4229], ["Si", 0.7459, 0.2432, 0.411], ["Si", 0.5162, 0.5249, 0.4191], ["Si", 0.7182, 0.7465, 0.4178], ["Si", 0.1168, 0.3688, 0.378], ["Si", 0.3805, 0.1284, 0.3844], ["Si", 0.1348, 0.8722, 0.3854], ["Si", 0.3545, 0.6182, 0.3827], ["Si", 0.6226, 0.3833, 0.3763], ["Si", 0.878, 0.119, 0.3744], ["Si", 0.6207, 0.8857, 0.3749], ["Si", 0.8702, 0.6227, 0.3834], ["Si", 0.9984, 0.2478, 0.3342], ["Si", 0.2564, 0.9989, 0.3399], ["Si", 0.0027, 0.7502, 0.3408], ["Si", 0.2441, 0.4954, 0.3367], ["Si", 0.4961, 0.2513, 0.3374], ["Si", 0.7517, 0.9981, 0.3337], ["Si", 0.4888, 0.7479, 0.3384], ["Si", 0.752, 0.5042, 0.336], ["Si", 0.125, 0.125, 0.2946], ["Si", 0.375, 0.375, 0.2946], ["Si", 0.125, 0.625, 0.2946], ["Si", 0.375, 0.875, 0.2946], ["Si", 0.625, 0.125, 0.2946], ["Si", 0.875, 0.375, 0.2946], ["Si", 0.625, 0.625, 0.2946], ["Si", 0.875, 0.875, 0.2946], ["Si", 0.0, 0.0, 0.2525], ["Si", 0.25, 0.25, 0.2525], ["Si", 0.0, 0.5, 0.2525], ["Si", 0.25, 0.75, 0.2525], ["Si", 0.5, 0.0, 0.2525], ["Si", 0.75, 0.25, 0.2525], ["Si", 0.5, 0.5, 0.2525], ["Si", 0.75, 0.75, 0.2525], ["Si", 0.125, 0.375, 0.2105], ["Si", 0.375, 0.125, 0.2105], ["Si", 0.125, 0.875, 0.2105], ["Si", 0.375, 0.625, 0.2105], ["Si", 0.625, 0.375, 0.2105], ["Si", 0.875, 0.125, 0.2105], ["Si", 0.625, 0.875, 0.2105], ["Si", 0.875, 0.625, 0.2105], ["Si", 0.0, 0.25, 0.1684], ["Si", 0.25, 0.0, 0.1684], ["Si", 0.0, 0.75, 0.1684], ["Si", 0.25, 0.5, 0.1684], ["Si", 0.5, 0.25, 0.1684], ["Si", 0.75, 0.0, 0.1684], ["Si", 0.5, 0.75, 0.1684], ["Si", 0.75, 0.5, 0.1684], ["Si", 0.125, 0.125, 0.1263], ["Si", 0.375, 0.375, 0.1263], ["Si", 0.125, 0.625, 0.1263], ["Si", 0.375, 0.875, 0.1263], ["Si", 0.625, 0.125, 0.1263], ["Si", 0.875, 0.375, 0.1263], ["Si", 0.625, 0.625, 0.1263], ["Si", 0.875, 0.875, 0.1263], ["Si", 0.0011, 0.0016, 0.0855], ["Si", 0.2582, 0.2448, 0.0849], ["Si", 0.9934, 0.5064, 0.083], ["Si", 0.2491, 0.748, 0.0819], ["Si", 0.4991, 0.9964, 0.0862], ["Si", 0.7516, 0.2563, 0.0832], ["Si", 0.5068, 0.4944, 0.082], ["Si", 0.7503, 0.7477, 0.0837], ["Si", 0.1244, 0.3708, 0.0477], ["Si", 0.389, 0.1216, 0.042], ["Si", 0.1138, 0.8743, 0.0413], ["Si", 0.3859, 0.6237, 0.0399], ["Si", 0.6308, 0.3715, 0.0354], ["Si", 0.8807, 0.1304, 0.0441], ["Si", 0.6222, 0.8754, 0.0443], ["Si", 0.8764, 0.639, 0.0362], ["Si", 0.0334, 0.2255, 0.0031], ["Si", 0.2352, 0.0143, 0.0063], ["Si", 0.9482, 0.8161, 0.9943], ["Si", 0.2387, 0.5021, 0.0064], ["Si", 0.5413, 0.205, 0.9959], ["Si", 0.7505, 0.0042, 0.0069], ["Si", 0.5239, 0.7393, 0.9974], ["Si", 0.7288, 0.5332, 0.9961], ["Si", 0.9292, 0.0092, 0.6429], ["Si", 0.2994, 0.0124, 0.7846], ["O", 0.5627, 0.8236, 0.8701], ["O", 0.4365, 0.4337, 0.8721], ["Si", 0.2313, 0.7365, 0.8713], ["Si", 0.0284, 0.6081, 0.4973], ["O", 0.8323, 0.4472, 0.6912], ["O", 0.109, 0.3175, 0.7549], ["O", 0.5194, 0.5122, 0.7125], ["Si", 0.4992, 0.3662, 0.7157], ["O", 0.4288, 0.0162, 0.8104], ["O", 0.4273, 0.4113, 0.6076], ["O", 0.3696, 0.1624, 0.5918], ["O", 0.1767, 0.731, 0.6694], ["O", 0.1891, 0.9976, 0.8177], ["O", 0.227, 0.3217, 0.5475], ["Si", 0.9913, 0.253, 0.7786], ["Si", 0.2301, 0.2065, 0.5808], ["O", 0.0819, 0.6852, 0.7645], ["O", 0.8107, 0.9195, 0.6477], ["O", 0.2311, 0.5619, 0.6025], ["N", 0.9246, 0.0979, 0.5994], ["O", 0.2847, 0.1445, 0.9038], ["Si", 0.003, 0.374, 0.858], ["Si", 0.7762, 0.3697, 0.7264], ["O", 0.5178, 0.9592, 0.4648], ["Hf", 0.0081, 0.6682, 0.8162], ["Si", 0.1014, 0.6532, 0.9487], ["O", 0.0999, 0.7821, 0.8533], ["O", 0.0667, 0.5684, 0.5445], ["O", 0.6519, 0.1032, 0.9855], ["O", 0.0517, 0.9279, 0.6238], ["O", 0.6554, 0.3623, 0.9003], ["Si", 0.4997, 0.1708, 0.5678], ["Si", 0.7824, 0.7982, 0.6204], ["O", 0.6211, 0.6329, 0.984], ["O", 0.4905, 0.0082, 0.9039], ["O", 0.8957, 0.3685, 0.5956], ["N", 0.845, 0.3148, 0.7695], ["O", 0.5035, 0.1995, 0.8685], ["N", 0.8329, 0.7281, 0.8073], ["Si", 0.9672, 0.0017, 0.7313], ["Si", 0.2564, 0.2917, 0.7651], ["O", 0.4837, 0.2444, 0.5253], ["Si", 0.7552, 0.4725, 0.9014], ["O", 0.0771, 0.9112, 0.7245], ["O", 0.5099, 0.2977, 0.6713], ["O", 0.3353, 0.6477, 0.7422], ["O", 0.3532, 0.7569, 0.4645], ["Hf", 0.5224, 0.7859, 0.4849], ["O", 0.7313, 0.8263, 0.4619], ["O", 0.2056, 0.6493, 0.9116], ["Hf", 0.2674, 0.4637, 0.8564], ["Si", 0.0915, 0.4018, 0.9416], ["O", 0.1608, 0.0804, 0.5652], ["O", 0.7898, 0.0643, 0.5261], ["Si", 0.5365, 0.7335, 0.6469], ["O", 0.6862, 0.7036, 0.6431], ["O", 0.3644, 0.344, 0.7352], ["O", 0.6713, 0.8934, 0.8069], ["O", 0.0209, 0.5319, 0.938], ["Si", 0.5516, 0.3573, 0.6275], ["O", 0.1212, 0.1302, 0.4358], ["O", 0.7066, 0.5823, 0.8711], ["O", 0.9393, 0.0742, 0.6877], ["N", 0.635, 0.3171, 0.7402], ["O", 0.0195, 0.7732, 0.9501], ["Si", 0.8185, 0.8815, 0.7961], ["Si", 0.4792, 0.6425, 0.7342], ["O", 0.0736, 0.0442, 0.9034], ["O", 0.3878, 0.5349, 0.5415], ["O", 0.1501, 0.2723, 0.6166], ["O", 0.122, 0.3667, 0.892], ["Si", 0.7659, 0.6008, 0.5242], ["N", 0.9979, 0.4773, 0.471], ["O", 0.9215, 0.2771, 0.5214], ["Hf", 0.8283, 0.5178, 0.6265], ["N", 0.4686, 0.2363, 0.9522], ["O", 0.8775, 0.4105, 0.8799], ["O", 0.7181, 0.8486, 0.5771], ["O", 0.228, 0.4233, 0.9606], ["O", 0.4796, 0.7963, 0.9512], ["O", 0.2855, 0.6349, 0.8389], ["O", 0.488, 0.8336, 0.5431], ["Hf", 0.8144, 0.2043, 0.5641], ["O", 0.6801, 0.1386, 0.8079], ["O", 0.1642, 0.63, 0.9929], ["O", 0.454, 0.6437, 0.6184], ["Si", 0.5523, 0.3436, 0.866], ["Si", 0.5704, 0.8958, 0.5775], ["Hf", 0.202, 0.7716, 0.7292], ["Si", 0.8839, 0.3788, 0.4869], ["O", 0.5698, 0.0417, 0.5689], ["O", 0.9973, 0.3026, 0.9596], ["O", 0.0556, 0.4943, 0.8329], ["O", 0.5981, 0.6542, 0.4318], ["O", 0.8951, 0.9609, 0.8298], ["O", 0.2773, 0.355, 0.81], ["N", 0.1414, 0.1271, 0.9825], ["Si", 0.4625, 0.8576, 0.9069], ["Si", 0.3768, 0.544, 0.5909], ["O", 0.9073, 0.7178, 0.6222], ["O", 0.7723, 0.4592, 0.5073], ["O", 0.6417, 0.6665, 0.5131], ["O", 0.9951, 0.1084, 0.7659], ["O", 0.5081, 0.7392, 0.6957], ["O", 0.3297, 0.8384, 0.8846], ["Si", 0.4322, 0.1522, 0.9137], ["O", 0.8911, 0.6819, 0.5053], ["O", 0.7837, 0.5893, 0.5731], ["O", 0.6506, 0.1449, 0.4347], ["O", 0.2732, 0.3059, 0.4621], ["Hf", 0.5734, 0.0198, 0.8407], ["Hf", 0.0821, 0.4183, 0.5861], ["Si", 0.1859, 0.073, 0.9346], ["O", 0.619, 0.3643, 0.8209], ["O", 0.6068, 0.2501, 0.5948], ["Hf", 0.0417, 0.0539, 0.8445], ["O", 0.6608, 0.4497, 0.633], ["O", 0.4787, 0.4641, 0.463], ["O", 0.28, 0.1464, 0.7638], ["O", 0.2694, 0.964, 0.9572], ["Hf", 0.6534, 0.7035, 0.8278], ["O", 0.847, 0.9297, 0.7496], ["O", 0.5614, 0.6595, 0.7767], ["Hf", 0.0968, 0.6909, 0.6203], ["Si", 0.6913, 0.2733, 0.7889], ["O", 0.3101, 0.9028, 0.7525], ["O", 0.9543, 0.9689, 0.4596], ["Hf", 0.3772, 0.3806, 0.5049], ["O", 0.5252, 0.8682, 0.6249], ["Hf", 0.8542, 0.9095, 0.5032], ["O", 0.0244, 0.5276, 0.6332], ["N", 0.8515, 0.3351, 0.4377], ["N", 0.008, 0.2426, 0.831], ["Si", 0.0391, 0.0048, 0.5781], ["N", 0.84, 0.9115, 0.9792], ["O", 0.9952, 0.9039, 0.5452], ["O", 0.78, 0.5006, 0.9491], ["O", 0.123, 0.6877, 0.4684]]}, "definitions": "The barrier for holes is the channel's valence edge less the insulator's, and that for electrons is the insulator's conduction edge less the channel's. By our own rule, the glass's valence edge passes over one filled level for every 20 anions, which in oxides usually puts it 0.2 to 0.7 eV under the highest, and with nitrogen can put it further. Its conduction edge passes over up to as many empty levels that are spread over fewer than ten atoms.", "run_times": ["r²SCAN and HSE06 on the channel's crystal in our DFT code (8 atoms): 26 s on 16 vCPUs (Intel Xeon).", "melt, quench and vibrations of the glass with PET-MAD, 6 runs (116 atoms): 943 to 2,788 s each on 4 vCPUs (AMD EPYC, Intel Xeon).", "r²SCAN relaxation of the glass in our DFT code, 6 runs (116 atoms): 164 to 532 s each on 16 vCPUs (AMD EPYC, Intel Xeon).", "levels of the glass in our DFT code, once with HSE06 and twice with dielectric-dependent PBE0, 6 runs (116 atoms): 365 to 622 s each on 16 vCPUs (AMD EPYC, Intel Xeon).", "melt and quench of the insulator on the channel with PET-MAD, 10 runs (228 atoms): 996 to 1,320 s each on 16 vCPUs (AMD EPYC).", "r²SCAN relaxation of the stack in our DFT code, 10 runs (228 atoms): 113 to 448 s each on 16 vCPUs (Intel Xeon)."]}